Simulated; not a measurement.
{"formula": "Sc3ZrCo", "space_group": "C2/m", "property": "plasma frequency and Fermi velocity", "method": {"name": "r²SCAN", "program": "The DFT code and BoltzTraP2 26.3.1", "known_error": "In our tests on 28 metals, its plasma frequencies missed the measured ones by 13% in the median and were mostly too high, most of all in the magnets Fe and FeSn, at 1.7 and 2.6 times the measured."}, "notes": ["BoltzTraP2 interpolated the bands from 2181 irreducible k-points. The sums over the Fermi surface are at 300 K, without spin–orbit coupling. The plasma frequency is Drude's, unscreened. All electrons are taken to have one mean free path λ, which isn't calculated. Correlations that make electrons heavier are left out.", "These are the figures of the magnetic order that is given, and can change much with that order.", "The remaining notes are on the crystal's structure and ground state.", "r²SCAN puts the magnetic metals Cr, Fe and Co too low in energy beside many of their compounds, so one that has been made can seem unstable, most of all where that element is among its competing phases.", "r²SCAN can give a metal moments that are too large, or that the real one lacks, and can choose the wrong order."], "structure": {"cell": {"a": 17.247, "b": 3.245, "c": 7.628, "beta": 103.31}, "sites": [["Sc", "4i", 0.0035, 0, 0.1974], ["Sc", "4i", 0.1788, 0, 0.8848], ["Sc", "4i", 0.1952, 0, 0.311], ["Zr", "4i", 0.4084, 0, 0.4517], ["Co", "4i", 0.3987, 0, 0.9414]], "relaxed_in": "r²SCAN", "starting_structure": "a calculated one from the Alexandria database"}, "values": {"plasma_frequency_eV": 2.43, "rms_fermi_velocity_1e5_m_per_s": 2.21, "resistivity_times_mean_free_path_1e-16_ohm_m2": 19.7, "lowest_plasma_frequency_eV": 1.9, "highest_plasma_frequency_eV": 3.07, "resistivity_times_mean_free_path_along_best_axis_1e-16_ohm_m2": 13.0, "resistivity_times_mean_free_path_along_worst_axis_1e-16_ohm_m2": 29.6, "spin_polarisation_of_current_percent": -4}, "ground_state": {"method": "r²SCAN", "program": "dft", "energy_above_hull_meV_per_atom": 61, "magnetic_order": "ferrimagnetic"}, "notes_on_the_results": {"notes": ["The plasma frequency is 3.07 eV along b, 2.16 at 5° from the normal to the ab plane and 1.90 at 5° from a, with a root mean square of 2.43.", "The resistivity times λ is 13.0 × 10⁻¹⁶ Ω m² along b, 23.9 normal to the ab plane and 29.6 along a, with a harmonic mean of 19.7.", "The mean plasma frequency is 1.68 eV for the majority spin and 1.75 eV for the minority spin, which add in squares. In these sums the two spins have 0.50 and 0.46 states per eV and atom, with root-mean-square velocities of 2.12 and 2.30 × 10⁵ m/s. With one relaxation time, the current's spin polarisation is 4%, in favour of the minority spin."]}, "run_times": {"this_property": ["r²SCAN single point with band energies, 10 runs (10 atoms, 640 k-points, spin-polarised): from 64 s (bands at 112 k-points) to 1.9 min (bands at 727 k-points) on 16 vCPUs (AMD EPYC), summing to 14 min.", "BoltzTraP2, band interpolation and Boltzmann transport, 4 runs (10 atoms, 16 bands): from 5 s (112 irreducible k-points) to 28 s (2,181 irreducible k-points) on 4 vCPUs (AMD EPYC), summing to 46 s.", "Together these used 3.9 vCPU-hours."]}}